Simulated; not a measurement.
{"material": "hydrogenated amorphous silicon, with 10% H", "defect": "H vacancy", "method": "These results are calculated by density functional theory, in the hybrid HSE06 unless a key names another functional. The film is modelled by 6 periodic cells, with no surface, which were chosen from 20 for a low energy, a wide gap and few dangling bonds. First learned NEP potentials quenched them from the melt at about 20 K/ps and a chosen density, with springs against gas molecules, and the learned PET-MAD-S 1.6 annealed those. r²SCAN then aged each by keeping whichever of over 100 local disturbances lowered it, and r²SCAN+rVV10 relaxed it to zero stress. Plain r²SCAN then relaxed its atoms once more. Each site is a random H atom of a cell. The film only relaxes about the defect, and isn't melted or annealed with it. The search can move the defect by a bond or more, and to another place at each charge. A plane-wave PAW code relaxed each charge at fixed volume and spin, first in r²SCAN (500 eV) from distorted starts and from the neighbouring charges' structures, and then in HSE06 (450 eV) from the best of those, at Γ. Spin–orbit coupling and zero-point motion are left out. Charged cells have Kumagai and Oba's correction, and vertical levels that of Gake et al., both in our own code, with the film's dielectric constants from perturbation theory in r²SCAN, at Γ in one to three of its cells.", "known_error": "The cell's size and the search weren't tested for this film. In oxides and nitrides each moved a site's level in HSE06 by about 0.2 eV. Three of its six cells have a three-fold Si of their own, and HSE06 gaps about 0.35 eV narrower. A state with no unpaired electron may hold its pair away from any added defect.", "check_against_measurements": "Only one quantity was checked in this film. In HSE06, the U of the dangling bond that an H vacancy leaves was 0.15 eV, with a standard deviation of 0.24 over four sites, against about 0.3 from spin resonance.", "definitions": "A level is the Fermi level at which two relaxed charges are equal in energy, whatever barrier lies between them. A vertical level keeps the atoms of its first charge, and has no attraction between electron and hole. Each method's edges are its own highest filled and lowest empty levels of the same cell with nothing added. They can be tail states, and they and the film's own traps can lie on the miscoordinated atoms that a fast quench leaves. U is the level at which a charge gains an electron less that at which it loses one. It is given only at sites where every carrier is on or beside the defect, so its mean needn't be the difference of the mean levels. A carrier counts as spread if under about half of it lies in a sphere of 15 atoms' volume. So small a cell can't hold a shallow, hydrogen-like state. A state with no unpaired electron is spin-restricted. Each method has its own state of each charge, which is the lowest that it found, except that one with a spread carrier has to be 0.7 eV lower to count, and one with a carrier trapped elsewhere 0.5 eV. Charges that weren't tried can be lower, as the film itself can trap further carriers. A bond is any contact within 0.45 Å of the covalent radii's sum that no third atom bridges at over 80°. Formation energies have the Fermi level at the method's own valence edge, and exchange atoms with H₂ molecules. They leave out what the glass itself gained, where undoing the defect shows a gain. That as first relaxed is of the vacancy where it was made, with no search.", "charges_tried": ["+1", "0", "−1"], "sites": 6, "levels": [{"charges": "+1/0", "above_valence_edge_in_hse06_ev": {"mean": 0.53, "standard_deviation": 0.14, "sites": 6}, "below_conduction_edge_in_hse06_ev": {"mean": 0.94, "standard_deviation": 0.12, "sites": 6}, "above_valence_edge_by_site_in_hse06_ev": [0.52, 0.8, 0.53, 0.5, 0.38, 0.45], "above_valence_edge_where_all_carriers_are_on_or_beside_the_defect_in_hse06_ev": {"mean": 0.54, "standard_deviation": 0.18, "sites": 4}, "above_valence_edge_in_r2scan_ev": {"mean": 0.27, "standard_deviation": 0.19, "sites": 6}, "notes_on_hse06": ["At 2 of the 6 sites a carrier lies mainly on the film's atoms beyond the defect's first neighbours at charge 0, in a trap that the film has anyway or that the defect made, or the defect has moved."]}, {"charges": "0/−1", "above_valence_edge_in_hse06_ev": {"mean": 0.73, "standard_deviation": 0.18, "sites": 6}, "below_conduction_edge_in_hse06_ev": {"mean": 0.74, "standard_deviation": 0.2, "sites": 6}, "above_valence_edge_by_site_in_hse06_ev": [0.96, 0.66, 0.92, 0.7, 0.47, 0.65], "above_valence_edge_where_all_carriers_are_on_or_beside_the_defect_in_hse06_ev": {"mean": 0.69, "standard_deviation": 0.2, "sites": 4}, "above_valence_edge_in_r2scan_ev": {"mean": 0.54, "standard_deviation": 0.17, "sites": 6}, "notes_on_hse06": ["At 2 of the 6 sites a carrier lies mainly on the film's atoms beyond the defect's first neighbours at charge 0, in a trap that the film has anyway or that the defect made, or the defect has moved."]}, {"charges": "+1/−1", "above_valence_edge_in_hse06_ev": {"mean": 0.63, "standard_deviation": 0.13, "sites": 6}, "below_conduction_edge_in_hse06_ev": {"mean": 0.84, "standard_deviation": 0.12, "sites": 6}, "above_valence_edge_by_site_in_hse06_ev": [0.74, 0.73, 0.72, 0.6, 0.43, 0.55], "above_valence_edge_in_r2scan_ev": {"mean": 0.4, "standard_deviation": 0.12, "sites": 6}, "notes_on_hse06": ["At all 6 sites the pair of carriers wasn't located, and may lie away from the defect."]}], "vertical_levels": [{"from_charge": "+1", "to_charge": "0", "above_valence_edge_in_hse06_ev": {"mean": 0.77, "standard_deviation": 0.15, "sites": 3}, "below_conduction_edge_in_hse06_ev": {"mean": 0.77, "standard_deviation": 0.1, "sites": 3}, "above_valence_edge_by_site_in_hse06_ev": [0.74, 0.93, null, null, 0.64, null], "notes_on_hse06": ["At 3 of the 6 sites there is no value, as a carrier lay away from the defect, the orbital nearest the gap wasn't the defect's, the changed state wasn't found on it, or a calculation failed. The mean leaves such sites out."]}, {"from_charge": "0", "to_charge": "+1", "above_valence_edge_in_hse06_ev": {"mean": 0.28, "standard_deviation": 0.35, "sites": 3}, "below_conduction_edge_in_hse06_ev": {"mean": 1.25, "standard_deviation": 0.14, "sites": 3}, "above_valence_edge_by_site_in_hse06_ev": [0.19, 0.67, null, null, -0.01, null], "notes_on_hse06": ["At 3 of the 6 sites there is no value, as a carrier lay away from the defect, the orbital nearest the gap wasn't the defect's, the changed state wasn't found on it, or a calculation failed. The mean leaves such sites out.", "At 1 of the 6 sites it lies within the valence band."]}, {"from_charge": "0", "to_charge": "−1", "above_valence_edge_in_hse06_ev": {"mean": 1.14, "standard_deviation": 0.16, "sites": 4}, "below_conduction_edge_in_hse06_ev": {"mean": 0.32, "standard_deviation": 0.12, "sites": 4}, "above_valence_edge_by_site_in_hse06_ev": [1.28, 1.27, null, null, 1.0, 1.01], "notes_on_hse06": ["At 2 of the 6 sites there is no value, as a carrier lay away from the defect, the orbital nearest the gap wasn't the defect's, the changed state wasn't found on it, or a calculation failed. The mean leaves such sites out."]}, {"from_charge": "−1", "to_charge": "0", "above_valence_edge_in_hse06_ev": {"mean": 0.62, "sites": 1}, "below_conduction_edge_in_hse06_ev": {"mean": 0.93, "sites": 1}, "above_valence_edge_by_site_in_hse06_ev": [0.62, null, null, null, null, null], "notes_on_hse06": ["At 5 of the 6 sites there is no value, as a carrier lay away from the defect, the orbital nearest the gap wasn't the defect's, the changed state wasn't found on it, or a calculation failed. The mean leaves such sites out."]}], "u_by_charge_in_hse06_ev": {"0": {"mean": 0.15, "standard_deviation": 0.24, "sites": 4}}, "neutral_formation_energy_as_first_relaxed_in_hse06_ev": {"mean": 0.62, "standard_deviation": 0.43, "sites": 6}, "neutral_formation_energy_as_first_relaxed_in_r2scan_ev": {"mean": 0.54, "standard_deviation": 0.45, "sites": 6}, "states_in_hse06": [{"charge": "+1", "sites_where_it_is_the_lowest_of_the_charges_tried_somewhere_in_the_gap": 6, "sites_by_unpaired_electrons": {"0": 6}, "formation_energy_in_hse06_ev": {"mean": -0.2, "standard_deviation": 0.72, "sites": 6}, "formation_energy_in_r2scan_ev": {"mean": -0.01, "standard_deviation": 0.65, "sites": 6}}, {"charge": "0", "sites_by_where_its_carriers_lie": {"on or beside the defect": 4, "some trapped elsewhere in the film": 2}, "sites_where_it_is_the_lowest_of_the_charges_tried_somewhere_in_the_gap": 5, "sites_by_unpaired_electrons": {"1": 6}, "sites_by_element_with_most_spin": {"Si": 6}, "formation_energy_in_hse06_ev": {"mean": 0.33, "standard_deviation": 0.68, "sites": 6}, "formation_energy_in_r2scan_ev": {"mean": 0.26, "standard_deviation": 0.66, "sites": 6}}, {"charge": "−1", "sites_by_where_its_carriers_lie": {"paired, and not located": 6}, "sites_where_it_is_the_lowest_of_the_charges_tried_somewhere_in_the_gap": 6, "sites_by_unpaired_electrons": {"0": 6}, "formation_energy_in_hse06_ev": {"mean": 1.06, "standard_deviation": 0.56, "sites": 6}, "formation_energy_in_r2scan_ev": {"mean": 0.79, "standard_deviation": 0.55, "sites": 6}}], "film": {"cells": 6, "atoms_in_a_cell": {"H": 12, "Si": 108}, "atoms_of_all_its_cells_by_number_of_bonds_in_r2scan": {"H": {"1": 71, "2": 1}, "Si": {"3": 3, "4": 643, "5": 2}}, "density_in_r2scan_rvv10_g_per_cm3": 2.16, "static_dielectric_constant_in_r2scan": 13.69, "electronic_dielectric_constant_in_r2scan": 13.16, "gap_in_hse06_ev": 1.47, "gap_in_r2scan_ev": 1.1, "cells_found_to_trap_one_hole_stably_with_nothing_added_in_hse06": "6 of 6", "level_of_that_hole_above_valence_edge_in_hse06_ev": {"mean": 0.19, "standard_deviation": 0.11, "sites": 6}, "cells_found_to_trap_one_electron_stably_with_nothing_added_in_hse06": "6 of 6", "level_of_that_electron_above_valence_edge_in_hse06_ev": {"mean": 1.24, "standard_deviation": 0.34, "sites": 6}}, "run_times": ["a batch of r²SCAN relaxations, 97 runs (119 to 120 atoms): 14 to 326 s each on 16 vCPUs (AMD EPYC).", "a batch of HSE06 relaxations, 32 runs (2 to 120 atoms): 13 to 407 s each on 16 vCPUs (AMD EPYC).", "a batch of HSE06 single points, 4 runs (119 atoms): 42 to 369 s each on 16 vCPUs (AMD EPYC)."]}